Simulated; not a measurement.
{"material": "amorphous SiO₂/largely crystalline HfO₂ with an oxide layer of Ba", "family": "dipole layers between amorphous silica and largely crystalline hafnia", "design": {"dopant": "Ba", "codopant": null, "share": 50}, "added_cations_1e14_per_cm2": {"Ba": 7.26}, "method": "Learned potentials made this structure. NEP89 quenched the two films, and PET-MAD relaxed them, and then, with every mass set to 25 u, melted the middle of the stack at 5000 K, held it at 3200 K for 4.5 ps, cooled it to 1400 K in 9 ps and then to 100 K, and relaxed it. r²SCAN at 500 eV (PAW, Γ point, dipole correction) then relaxed it for up to 12 steps, towards 0.12 eV/Å. Atoms tagged 0 stayed where the potentials put them, and those tagged 2 moved as one body. The undoped stacks' and crystalline oxides' values were calculated beforehand in the DFT code, with the same PAW files. A threshold shift is the vacuum step of a blank, which is the same stack with a layer of HfO₂, less this stack's.", "check_against_measurements": "This method missed its check: for six elements, differences between mean shifts were 0.32 V off, where 0.25 was allowed and predicting no change gives 0.44. That supports a large change's direction, and not its size. The other quantities are unchecked. No measured shift was compared for Ba.", "limits": "There is no silicon channel, gate metal or fixed charge, and the layer was put at the interface by hand. The potentials have no explicit long-range electrostatics. PET-MAD's energies favour large dipoles more than r²SCAN's do, so it probably exaggerates differences between layers. The slab's free faces can set its gap. The melt's height is fixed by an assumed volume for each oxide, which the added thickness mostly repeats.", "note": "This is one small glass. Its step scatters from glass to glass by 0.6 to 1.2 V, depending on the layer, so only the mean of many is a prediction. A state's shares are as the DFT code divides it among the atoms, and another division would give other shares.", "zero_of_the_shifts": "The blank only adds HfO₂ to HfO₂, which should shift nothing, yet its vacuum step lies 0.26 ± 0.05 V from that of the stack with no layer, for an unknown cause. So the zero of these shifts is unsure by about that much, and those from the blank were mostly more negative than the measured ones.", "threshold_shift_of_all_cells_V": {"mean": -1.329, "standard_error": 0.079, "cells": 126, "mean_from_the_stack_with_no_layer": -1.066}, "r2SCAN": {"vacuum_step_hafnia_less_silica_eV": -1.616, "slab_gap_eV": 3.055, "highest_filled_state_shares": {"O": 0.94, "Si": 0.04, "Hf": 0.0, "Ba": 0.02}, "lowest_empty_state_shares": {"O": 0.39, "Si": 0.0, "Hf": 0.6, "Ba": 0.0}, "threshold_shift_V": 0.066, "largest_force_left_eV_per_angstrom": 0.805, "dopants": {"Ba": {"effective_coordination_number": 6.14, "oxygen_bond_angstrom": 2.706, "share_of_its_oxygens_on_Si": 0.68, "share_of_its_oxygens_on_Hf": 0.44}}, "Si_O_Si_bridges": 41, "oxygens_on_one_Si": 14, "O_O_bonds": 0}, "structure_from_the_learned_potentials": {"cell_angstrom": [10.5, 10.5, 30.0], "elements": "O O Si O O O O O O O Si O O O Si Si O O Si Si O O Si Si O O Si O Si Si O Si Si Si Si Si O Si Si O Si O Si O O O O O Si O O O O O O Si O O O O O O O Si O O Si O O O O O Hf O O Hf O O O O O Hf Hf Hf O Hf O O O O Hf O O O Hf O O Hf Hf O O O O O O O Hf O O O Hf Hf Hf O O O O O O O O Hf O O O Hf Hf Hf O Hf O Hf O O Hf O O O O Hf Hf Hf O O Ba O O O Ba O O Ba Ba Ba O Ba O Ba Ba O", "tags": "0101110100101101000010010111110001110000000001010000111101111101111110002112122122111122222122111122112112122111211221212211211212222112112212211111111111111111", "positions_angstrom": [[8.918, 8.432, 8.593], [2.843, 0.544, 12.12], [9.775, 1.052, 7.359], [8.144, 0.108, 10.625], [7.529, 7.887, 15.02], [5.916, 9.58, 10.687], [4.837, 8.443, 8.191], [10.359, 6.22, 9.215], [6.283, 1.078, 8.807], [0.777, 1.049, 6.772], [9.136, 8.115, 14.991], [5.702, 6.305, 5.763], [10.386, 8.334, 10.933], [4.849, 7.12, 10.277], [7.134, 6.383, 6.635], [1.741, 1.326, 11.256], [3.78, 4.45, 5.508], [2.109, 9.531, 5.647], [1.842, 8.138, 6.488], [5.511, 2.351, 8.161], [6.498, 4.138, 12.376], [2.535, 3.349, 7.461], [4.111, 5.93, 6.158], [9.368, 5.221, 10.062], [6.579, 3.515, 7.938], [4.298, 2.86, 13.121], [9.546, 0.899, 10.499], [1.088, 6.504, 12.555], [5.846, 2.749, 12.773], [9.547, 7.544, 9.812], [4.159, 5.885, 7.782], [8.142, 3.76, 7.66], [2.794, 3.078, 9.03], [10.234, 3.226, 12.224], [3.152, 6.209, 16.156], [0.436, 7.917, 12.47], [8.94, 2.442, 7.06], [2.239, 0.499, 6.345], [9.228, 8.556, 7.002], [8.087, 7.658, 6.233], [5.133, 6.892, 8.625], [8.111, 5.044, 6.635], [3.501, 2.99, 6.197], [4.367, 2.756, 9.23], [4.866, 2.257, 6.687], [9.799, 3.282, 13.753], [2.849, 6.98, 5.839], [9.564, 9.576, 15.524], [3.508, 9.333, 8.52], [3.264, 0.193, 7.626], [6.653, 6.576, 8.177], [2.259, 8.384, 8.057], [8.439, 6.523, 10.566], [1.996, 6.676, 17.275], [1.269, 2.675, 12.097], [2.94, 9.732, 13.099], [0.204, 7.961, 6.545], [2.397, 4.314, 9.921], [6.195, 1.555, 11.606], [4.078, 8.668, 12.438], [9.532, 8.12, 13.349], [9.227, 2.218, 11.397], [8.663, 4.085, 9.171], [6.566, 0.546, 10.395], [3.428, 9.449, 10.103], [6.612, 2.178, 14.236], [4.614, 8.664, 10.907], [2.091, 1.718, 9.734], [9.958, 4.608, 11.43], [9.102, 10.183, 6.75], [2.8, 1.732, 5.414], [9.939, 0.973, 8.979], [10.31, 8.025, 24.159], [5.002, 10.222, 20.646], [3.47, 2.042, 19.089], [6.81, 2.777, 24.161], [1.598, 5.207, 20.982], [1.563, 4.07, 24.533], [3.31, 1.302, 22.772], [6.905, 10.373, 18.722], [10.308, 9.276, 22.575], [3.31, 2.776, 24.159], [5.386, 1.36, 19.157], [10.209, 9.295, 20.477], [10.331, 10.356, 18.742], [4.991, 6.163, 18.953], [8.56, 1.631, 24.586], [3.31, 6.553, 22.774], [6.811, 6.552, 22.773], [8.559, 9.32, 24.533], [8.56, 5.44, 23.061], [8.542, 0.082, 20.869], [10.311, 6.554, 22.77], [1.559, 1.629, 24.584], [1.533, 1.305, 18.906], [5.514, 2.032, 17.219], [7.247, 2.327, 19.399], [10.421, 4.009, 20.408], [3.31, 8.026, 24.161], [5.06, 1.63, 24.585], [1.524, 10.479, 20.935], [2.793, 10.092, 18.573], [10.31, 1.303, 22.773], [9.966, 2.482, 19.167], [3.291, 4.871, 18.962], [5.061, 6.88, 24.585], [8.667, 1.069, 18.616], [6.809, 9.275, 22.577], [10.309, 4.027, 22.579], [8.685, 8.076, 20.118], [6.965, 9.132, 20.332], [7.031, 2.779, 16.121], [6.812, 8.025, 24.16], [6.197, 7.75, 19.144], [0.082, 5.261, 18.839], [5.056, 4.07, 24.534], [8.557, 4.072, 24.535], [3.24, 7.427, 15.119], [6.81, 1.303, 22.774], [5.181, 2.635, 20.745], [8.562, 6.879, 24.586], [5.06, 0.189, 23.06], [4.607, 6.334, 16.987], [1.543, 2.711, 20.509], [3.31, 4.026, 22.575], [3.359, 3.598, 20.496], [6.768, 3.984, 20.471], [1.559, 0.19, 23.058], [5.087, 5.212, 20.924], [5.06, 5.44, 23.061], [5.059, 9.32, 24.534], [8.559, 0.191, 23.06], [6.81, 4.025, 22.578], [3.574, 7.399, 19.799], [3.092, 9.25, 20.315], [1.558, 9.32, 24.531], [8.481, 1.614, 16.699], [8.579, 4.831, 20.902], [3.31, 9.274, 22.576], [10.31, 2.776, 24.161], [1.802, 6.312, 19.225], [1.559, 5.44, 23.061], [1.559, 6.88, 24.586], [6.548, 4.919, 18.748], [0.213, 4.157, 16.218], [9.905, 6.921, 15.747], [0.38, 0.381, 11.268], [1.392, 1.85, 17.072], [3.458, 2.262, 15.47], [1.442, 9.078, 13.097], [2.767, 4.752, 15.604], [8.113, 5.57, 13.474], [5.285, 8.698, 15.757], [1.458, 9.126, 16.284], [7.872, 4.488, 16.052], [3.184, 5.117, 12.094], [3.377, 10.2, 14.565], [8.374, 6.528, 17.874], [8.785, 0.622, 13.757], [1.191, 8.045, 20.029]]}, "structure_after_r2SCAN": {"cell_angstrom": [10.5, 10.5, 30.0], "elements": "O O Si O O O O O O O Si O O O Si Si O O Si Si O O Si Si O O Si O Si Si O Si Si Si Si Si O Si Si O Si O Si O O O O O Si O O O O O O Si O O O O O O O Si O O Si O O O O O Hf O O Hf O O O O O Hf Hf Hf O Hf O O O O Hf O O O Hf O O Hf Hf O O O O O O O Hf O O O Hf Hf Hf O O O O O O O O Hf O O O Hf Hf Hf O Hf O Hf O O Hf O O O O Hf Hf Hf O O Ba O O O Ba O O Ba Ba Ba O Ba O Ba Ba O", "tags": "0101110100101101000010010111110001110000000001010000111101111101111110002112122122111122222122111122112112122111211221212211211212222112112212211111111111111111", "positions_angstrom": [[8.918, 8.432, 8.593], [2.825, 0.51, 12.176], [9.775, 1.052, 7.359], [8.127, 0.061, 10.603], [7.121, 7.922, 14.611], [5.909, 9.559, 10.678], [4.837, 8.443, 8.191], [10.389, 6.271, 9.248], [6.283, 1.078, 8.807], [0.777, 1.049, 6.772], [8.624, 8.391, 14.996], [5.702, 6.305, 5.763], [10.139, 8.418, 10.98], [4.852, 7.09, 10.26], [7.134, 6.383, 6.635], [1.745, 1.302, 11.256], [3.78, 4.45, 5.508], [2.109, 9.531, 5.647], [1.842, 8.138, 6.488], [5.511, 2.351, 8.161], [6.653, 4.1, 12.112], [2.535, 3.349, 7.461], [4.111, 5.93, 6.158], [9.411, 5.204, 10.032], [6.579, 3.515, 7.938], [4.115, 3.082, 12.563], [9.548, 0.818, 10.486], [0.341, 6.588, 12.807], [5.694, 2.903, 12.537], [9.475, 7.534, 9.815], [4.159, 5.885, 7.782], [8.142, 3.76, 7.66], [2.794, 3.078, 9.03], [10.177, 3.165, 12.129], [2.913, 5.783, 15.616], [0.08, 8.092, 12.547], [8.94, 2.442, 7.06], [2.239, 0.499, 6.345], [9.228, 8.556, 7.002], [8.087, 7.658, 6.233], [5.133, 6.892, 8.625], [8.111, 5.044, 6.635], [3.501, 2.99, 6.197], [4.367, 2.756, 9.23], [4.866, 2.257, 6.687], [9.602, 3.222, 13.595], [2.849, 6.98, 5.839], [8.702, 9.815, 15.807], [3.508, 9.333, 8.52], [3.264, 0.193, 7.626], [6.653, 6.576, 8.177], [2.259, 8.384, 8.057], [8.408, 6.459, 10.518], [1.752, 6.151, 16.752], [1.217, 2.616, 12.116], [2.9, 9.589, 13.008], [0.204, 7.961, 6.545], [2.302, 4.312, 9.867], [6.175, 1.508, 11.611], [4.048, 8.57, 12.37], [9.389, 8.739, 13.496], [9.198, 2.171, 11.294], [8.663, 4.085, 9.171], [6.559, 0.526, 10.375], [3.427, 9.441, 10.1], [6.095, 2.422, 14.17], [4.621, 8.625, 10.864], [2.133, 1.696, 9.75], [10.082, 4.553, 11.327], [9.102, 10.183, 6.75], [2.8, 1.732, 5.414], [9.939, 0.973, 8.979], [10.164, 7.372, 23.569], [4.87, 9.573, 20.1], [3.307, 1.405, 18.578], [6.664, 2.124, 23.572], [1.454, 4.564, 20.409], [1.417, 3.417, 23.944], [3.164, 0.649, 22.182], [6.784, 9.751, 18.114], [10.162, 8.623, 21.986], [3.164, 2.123, 23.57], [5.263, 0.75, 18.581], [10.053, 8.754, 19.898], [10.206, 9.777, 18.165], [4.83, 5.53, 18.372], [8.414, 0.978, 23.996], [3.164, 5.9, 22.184], [6.665, 5.899, 22.184], [8.412, 8.667, 23.944], [8.414, 4.786, 22.471], [8.38, -0.554, 20.351], [10.165, 5.901, 22.18], [1.413, 0.976, 23.994], [1.37, 0.716, 18.354], [5.364, 1.558, 16.772], [7.164, 1.656, 18.845], [10.261, 3.333, 19.824], [3.164, 7.373, 23.571], [4.913, 0.977, 23.995], [1.388, 9.876, 20.349], [2.718, 9.458, 18.002], [10.163, 0.65, 22.183], [9.857, 1.817, 18.538], [3.121, 4.252, 18.378], [4.914, 6.227, 23.996], [8.526, 0.48, 17.682], [6.663, 8.622, 21.987], [10.163, 3.374, 21.989], [8.54, 7.489, 19.674], [6.835, 8.564, 19.776], [6.713, 2.993, 16.088], [6.665, 7.372, 23.571], [6.08, 7.079, 18.628], [-0.052, 4.631, 18.323], [4.91, 3.417, 23.944], [8.41, 3.419, 23.946], [3.045, 7.069, 14.685], [6.664, 0.65, 22.184], [5.044, 2.022, 20.171], [8.416, 6.226, 23.996], [4.914, -0.464, 22.471], [4.384, 5.725, 16.421], [1.388, 2.087, 19.962], [3.164, 3.373, 21.986], [3.205, 2.968, 19.909], [6.633, 3.299, 19.864], [1.412, -0.463, 22.468], [4.995, 4.595, 20.292], [4.914, 4.787, 22.471], [4.913, 8.667, 23.944], [8.412, -0.462, 22.471], [6.663, 3.372, 21.988], [3.437, 6.783, 19.183], [2.943, 8.628, 19.747], [1.412, 8.667, 23.942], [8.246, 1.796, 16.221], [8.412, 4.198, 20.276], [3.164, 8.621, 21.986], [10.164, 2.123, 23.572], [1.644, 5.719, 18.698], [1.413, 4.787, 22.471], [1.412, 6.226, 23.996], [6.288, 4.083, 17.967], [0.098, 3.522, 15.906], [9.485, 7.268, 15.729], [0.402, 0.339, 11.233], [1.28, 1.23, 16.502], [3.468, 2.017, 14.882], [1.408, 8.972, 12.945], [2.469, 4.418, 14.903], [8.074, 5.671, 13.339], [4.999, 8.378, 15.703], [1.196, 8.722, 15.85], [7.795, 4.507, 15.617], [2.711, 5.242, 12.094], [3.3, 9.927, 14.508], [8.331, 6.017, 17.583], [8.204, 0.894, 13.65], [1.036, 7.455, 19.468]]}, "run_times": ["melt and quench of 2 cells with the learned potential PET-MAD, 64 runs (160 atoms): 2,282 to 7,462 s each on 4 vCPUs (AMD EPYC, Intel Xeon).", "r²SCAN relaxation, 126 runs (160 atoms): 100 to 864 s each on 16 vCPUs (AMD EPYC, Intel Xeon).", "HSE06 single point, 4 runs (160 atoms): 441 to 710 s each on 16 vCPUs (AMD EPYC, Intel Xeon)."]}